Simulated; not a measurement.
{"material": "amorphous Al₀.₅Pr₀.₅O₁.₂₉N₀.₁₄ on 4H-SiC", "family": "amorphous insulators on GaN and silicon carbide", "design": {"channel": "4H-SiC", "host": "Al", "guest": "Pr", "share": 0.5, "nitrogen": 0.1}, "what": "one cell of amorphous Al₀.₅Pr₀.₅O₁.₂₉N₀.₁₄", "formula": "Al22Pr22N6O57", "method": "Quenched from the melt with the learned potential PET-MAD, which also gave the vibrations, and relaxed with its cell in r²SCAN (our DFT code). The gap with vibrations is from one snapshot, so its difference from the gap at rest is noisy. A gap is at Γ. It passes over one filled level for every 20 anions, and up to as many empty ones that are spread over fewer than ten atoms. The optical permittivity is from r²SCAN in VASP.", "check_against_measurements": {"summary": "Barriers for holes were compared with 18 photoemission values from three groups, mostly of simple oxides on GaN. A change of insulator within one group's values was 0.63 eV off, against 1.03 eV for predicting no change, but among the metal oxides alone it was hardly better than predicting no change. Barriers for electrons failed the same check (1.6 eV off, no better than no change), and oxynitrides, the interface's own dipole and the other properties are unchecked.", "properties": {"barrier for holes": {"bar": "missed, with an error in a change of 0.63 eV, where 0.5 was allowed and predicting no change gives 1.03", "least_change_taken_as_resolved": "0.65 eV"}}, "failed": {"barrier for electrons": "an error in a change of 1.63 eV, against a bar of 0.50 and 1.60 for predicting no change"}}, "known_limit": "Against 12 measured cases on GaN and SiC, ten of this method's conduction edges were within about 0.8 eV, as often high as low. MgO's was about 3 eV too low, and that of an oxide of Al and Ti 1.5 eV too high. So a change in the barrier for electrons between insulators was no better than predicting none. Where our DFT code holds a lanthanide's 4f shell in the core, it uses pslibrary's PAW files with an added f projector. That projector was set by agreement with VASP, so a repeat in VASP isn't wholly independent.", "caveats": ["The learned potential treated Pr as La. DFT has Pr with its 4f shell in the core, so the edges leave out any 4f levels.", "By our own rule, a cell is partly crystallised if its cations' strongest Bragg peak is over half a perfect crystal's. Glassy ones have 0.15 to 0.4 of it, and some lie between.", "The hybrid's gaps of these glasses can miss those of real films by about 2 eV either way. Silica's is 9.9 eV against a measured 8.9 (Afanas'ev and Stesmans, 2000), and MgO's barriers on GaN are 2.3 eV for holes and 0.1 for electrons, against a measured 1.2 and 2.8 (Supardan and colleagues, 2019)."], "quench_ps": 13.8, "partly_crystallised": false, "density_g_cm3": 5.071, "optical_permittivity_zz": 3.745, "gap_ev": {"r2scan": 3.56, "hse06": 4.412, "dielectric_dependent_pbe0": 5.285, "dielectric_dependent_pbe0_with_vibrations": 5.229}, "cations": {"Al": {"anions_around": 4.091, "median_bond_angstrom": 1.784}, "Pr": {"anions_around": 6.727, "median_bond_angstrom": 2.476}}, "largest_force_left_ev_angstrom": 0.044, "structure_from_learned_potential": {"lattice_angstrom": [[11.591, 0.0, 0.0], [0.0, 11.591, 0.0], [0.0, 0.0, 11.591]], "sites_fractional": [["Pr", 0.6999, 0.2305, 0.5428], ["Al", 0.2719, 0.9487, 0.6751], ["Pr", 0.2907, 0.8373, 0.9696], ["O", 0.9323, 0.1667, 0.575], ["Al", 0.0922, 0.9965, 0.1628], ["O", 0.618, 0.7465, 0.6376], ["Al", 0.5424, 0.0055, 0.4025], ["Pr", 0.2037, 0.3879, 0.7849], ["O", 0.9619, 0.2535, 0.342], ["O", 0.0499, 0.3454, 0.075], ["O", 0.1813, 0.9636, 0.2886], ["Pr", 0.5485, 0.0148, 0.0548], ["Pr", 0.1928, 0.2957, 0.2858], ["O", 0.6858, 0.3458, 0.8824], ["O", 0.3243, 0.8061, 0.6521], ["O", 0.3879, 0.0498, 0.6811], ["O", 0.0362, 0.1338, 0.9311], ["N", 0.588, 0.0306, 0.254], ["Al", 0.0693, 0.2192, 0.6125], ["Pr", 0.5912, 0.4747, 0.0414], ["Al", 0.1174, 0.2174, 0.0239], ["Al", 0.4146, 0.581, 0.8888], ["O", 0.6984, 0.3223, 0.1202], ["O", 0.4127, 0.6375, 0.0333], ["Pr", 0.6613, 0.5531, 0.6655], ["O", 0.8817, 0.7587, 0.9805], ["O", 0.9322, 0.5455, 0.0928], ["Al", 0.0574, 0.4908, 0.0294], ["Pr", 0.5355, 0.7463, 0.1876], ["O", 0.1438, 0.2479, 0.4835], ["O", 0.1959, 0.9931, 0.5508], ["Pr", 0.3573, 0.7459, 0.4454], ["O", 0.7947, 0.8025, 0.4426], ["N", 0.3878, 0.3815, 0.4088], ["O", 0.9621, 0.7765, 0.6438], ["O", 0.5274, 0.1491, 0.4599], ["Al", 0.3325, 0.9973, 0.2661], ["O", 0.1301, 0.8957, 0.0559], ["Al", 0.6507, 0.7767, 0.4907], ["Pr", 0.8779, 0.9808, 0.9618], ["O", 0.3425, 0.1487, 0.2886], ["O", 0.0444, 0.4918, 0.8786], ["O", 0.3378, 0.3266, 0.6537], ["N", 0.3673, 0.4118, 0.1501], ["Pr", 0.8746, 0.387, 0.8003], ["Al", 0.3737, 0.3225, 0.018], ["O", 0.3801, 0.9132, 0.1445], ["O", 0.7301, 0.1096, 0.9912], ["O", 0.2084, 0.9511, 0.8143], ["O", 0.9401, 0.0017, 0.1617], ["Al", 0.3112, 0.5615, 0.1237], ["Pr", 0.8611, 0.9423, 0.6202], ["O", 0.6961, 0.6083, 0.461], ["O", 0.8058, 0.4024, 0.619], ["O", 0.6997, 0.631, 0.0817], ["O", 0.2928, 0.6436, 0.8304], ["O", 0.5602, 0.5238, 0.2603], ["N", 0.3284, 0.6261, 0.2698], ["O", 0.1512, 0.1685, 0.7253], ["Pr", 0.5324, 0.2401, 0.2726], ["Al", 0.6741, 0.4946, 0.3584], ["O", 0.6214, 0.933, 0.5112], ["O", 0.8785, 0.728, 0.2433], ["Al", 0.1268, 0.9283, 0.4302], ["Pr", 0.9701, 0.4207, 0.4818], ["Al", 0.0557, 0.7072, 0.5475], ["O", 0.3957, 0.9491, 0.3988], ["O", 0.1352, 0.6261, 0.6531], ["O", 0.974, 0.98, 0.778], ["O", 0.2427, 0.271, 0.9571], ["O", 0.7492, 0.9039, 0.7946], ["O", 0.9882, 0.9887, 0.4242], ["Al", 0.8466, 0.6725, 0.104], ["Pr", 0.4995, 0.2581, 0.7765], ["Al", 0.2804, 0.6627, 0.6821], ["Pr", 0.5559, 0.9403, 0.7084], ["O", 0.0388, 0.361, 0.668], ["O", 0.1708, 0.5802, 0.0727], ["O", 0.0799, 0.4639, 0.313], ["Pr", 0.8771, 0.3616, 0.2003], ["N", 0.147, 0.7718, 0.4385], ["O", 0.8194, 0.5168, 0.3133], ["O", 0.3714, 0.5727, 0.5981], ["O", 0.5507, 0.7631, 0.3748], ["O", 0.5494, 0.3915, 0.6204], ["Al", 0.4104, 0.4857, 0.2955], ["Al", 0.9323, 0.1293, 0.4239], ["Al", 0.6641, 0.2419, 0.9935], ["Pr", 0.9875, 0.6894, 0.8192], ["O", 0.7861, 0.0977, 0.4095], ["O", 0.6302, 0.1357, 0.7084], ["O", 0.395, 0.4299, 0.9006], ["O", 0.5599, 0.5907, 0.8537], ["N", 0.5029, 0.2302, 0.003], ["O", 0.4934, 0.8729, 0.9057], ["Al", 0.8345, 0.6636, 0.3827], ["Al", 0.4097, 0.4267, 0.5578], ["O", 0.824, 0.5819, 0.7972], ["O", 0.6772, 0.3463, 0.378], ["Al", 0.0974, 0.0578, 0.8134], ["Pr", 0.3306, 0.1592, 0.5144], ["Pr", 0.6774, 0.756, 0.9039], ["Pr", 0.7889, 0.9419, 0.2765], ["O", 0.1439, 0.1402, 0.1477], ["Pr", 0.0958, 0.6534, 0.2722], ["O", 0.963, 0.622, 0.4587], ["O", 0.6826, 0.8635, 0.0865]]}, "structure_after_r2scan": {"lattice_angstrom": [[11.624, -0.008, 0.057], [-0.008, 11.417, -0.111], [0.057, -0.111, 11.575]], "sites_fractional": [["Pr", 0.697, 0.2326, 0.5499], ["Al", 0.2765, 0.9533, 0.6742], ["Pr", 0.2971, 0.8345, 0.9689], ["O", 0.9314, 0.1596, 0.5873], ["Al", 0.0908, 0.0069, 0.1654], ["O", 0.6113, 0.7426, 0.6384], ["Al", 0.5438, 0.0036, 0.4059], ["Pr", 0.1971, 0.3778, 0.7957], ["O", 0.9281, 0.2574, 0.3575], ["O", 0.0358, 0.3522, 0.0284], ["O", 0.1838, 0.9749, 0.2868], ["Pr", 0.5568, 0.014, 0.0562], ["Pr", 0.207, 0.3016, 0.2924], ["O", 0.7068, 0.3551, 0.895], ["O", 0.3386, 0.8132, 0.6487], ["O", 0.3873, 0.0616, 0.6845], ["O", 0.0368, 0.1161, 0.9402], ["N", 0.5946, 0.0292, 0.2578], ["Al", 0.0685, 0.2161, 0.6172], ["Pr", 0.5908, 0.4711, 0.0424], ["Al", 0.112, 0.2177, 0.0212], ["Al", 0.4168, 0.5771, 0.8885], ["O", 0.7017, 0.3212, 0.1273], ["O", 0.4163, 0.6328, 0.0355], ["Pr", 0.656, 0.5495, 0.6631], ["O", 0.8835, 0.7622, 0.9807], ["O", 0.9375, 0.5531, 0.0955], ["Al", 0.0555, 0.5061, 0.0149], ["Pr", 0.5374, 0.7451, 0.1841], ["O", 0.1362, 0.2434, 0.4816], ["O", 0.1986, 0.9951, 0.5511], ["Pr", 0.3565, 0.7436, 0.442], ["O", 0.7912, 0.8027, 0.4444], ["N", 0.3827, 0.3789, 0.4094], ["O", 0.9572, 0.7835, 0.6215], ["O", 0.5255, 0.1494, 0.4632], ["Al", 0.3364, 0.9937, 0.2642], ["O", 0.1395, 0.9074, 0.0583], ["Al", 0.6466, 0.7717, 0.4914], ["Pr", 0.8771, 0.9761, 0.9693], ["O", 0.3487, 0.1469, 0.28], ["O", 0.0495, 0.5228, 0.8657], ["O", 0.3254, 0.3257, 0.6525], ["N", 0.3689, 0.4057, 0.1517], ["Pr", 0.8785, 0.4131, 0.8003], ["Al", 0.3754, 0.3151, 0.0182], ["O", 0.3893, 0.906, 0.145], ["O", 0.7321, 0.1072, 0.9928], ["O", 0.2134, 0.9434, 0.813], ["O", 0.9393, 0.0012, 0.166], ["Al", 0.3131, 0.5573, 0.1244], ["Pr", 0.8497, 0.9463, 0.6157], ["O", 0.6961, 0.6072, 0.4613], ["O", 0.8051, 0.4064, 0.6157], ["O", 0.7012, 0.6305, 0.0815], ["O", 0.3026, 0.6508, 0.8302], ["O", 0.5609, 0.5206, 0.2593], ["N", 0.3275, 0.6217, 0.2707], ["O", 0.1414, 0.1632, 0.7346], ["Pr", 0.5379, 0.2396, 0.2756], ["Al", 0.6751, 0.4921, 0.3564], ["O", 0.6144, 0.9286, 0.5164], ["O", 0.877, 0.7302, 0.2451], ["Al", 0.1292, 0.9326, 0.4266], ["Pr", 0.968, 0.4164, 0.4825], ["Al", 0.0603, 0.7126, 0.5376], ["O", 0.3953, 0.9499, 0.3986], ["O", 0.1409, 0.6494, 0.6511], ["O", 0.9784, 0.9507, 0.7882], ["O", 0.2462, 0.2563, 0.96], ["O", 0.7443, 0.9024, 0.7906], ["O", 0.9902, 0.9897, 0.4223], ["Al", 0.8461, 0.6771, 0.1034], ["Pr", 0.484, 0.2436, 0.774], ["Al", 0.2873, 0.6708, 0.6826], ["Pr", 0.5525, 0.9348, 0.7119], ["O", 0.0408, 0.3623, 0.6696], ["O", 0.1752, 0.5792, 0.0718], ["O", 0.0708, 0.4509, 0.2963], ["Pr", 0.8916, 0.362, 0.1928], ["N", 0.1504, 0.7747, 0.4262], ["O", 0.82, 0.5121, 0.3121], ["O", 0.3729, 0.5757, 0.5938], ["O", 0.5496, 0.7593, 0.3735], ["O", 0.5402, 0.384, 0.6279], ["Al", 0.4122, 0.4841, 0.2965], ["Al", 0.9264, 0.1273, 0.4343], ["Al", 0.6728, 0.2432, 0.9929], ["Pr", 0.9864, 0.7199, 0.8029], ["O", 0.7835, 0.0783, 0.438], ["O", 0.6287, 0.1321, 0.7118], ["O", 0.388, 0.4254, 0.9016], ["O", 0.5618, 0.5829, 0.8537], ["N", 0.5103, 0.2307, 0.9965], ["O", 0.4967, 0.8718, 0.908], ["Al", 0.8366, 0.662, 0.3837], ["Al", 0.405, 0.4242, 0.5609], ["O", 0.816, 0.6034, 0.7887], ["O", 0.6641, 0.3475, 0.3906], ["Al", 0.0952, 0.0428, 0.8185], ["Pr", 0.3301, 0.1581, 0.5097], ["Pr", 0.6823, 0.7493, 0.9004], ["Pr", 0.7898, 0.9381, 0.2808], ["O", 0.1229, 0.1623, 0.1585], ["Pr", 0.0934, 0.6487, 0.2666], ["O", 0.9697, 0.6194, 0.4506], ["O", 0.6895, 0.8635, 0.0871]]}, "run_times": ["r²SCAN and HSE06 on the channel's crystal in our DFT code (8 atoms): 8 s on 16 vCPUs (Intel Xeon).", "melt, quench and vibrations of the glass with PET-MAD, 6 runs (107 atoms): 2,392 to 2,461 s each on 4 vCPUs (AMD EPYC).", "r²SCAN relaxation of the glass in our DFT code, 6 runs (107 atoms): 194 to 484 s each on 16 vCPUs (AMD EPYC, Intel Xeon).", "levels of the glass in our DFT code, once with HSE06 and twice with dielectric-dependent PBE0, 6 runs (107 atoms): 194 to 352 s each on 16 vCPUs (AMD EPYC).", "melt and quench of the insulator on the channel with PET-MAD, 10 runs (281 atoms): 1,288 to 14,490 s each on 16 vCPUs (AMD EPYC).", "r²SCAN relaxation of the stack in our DFT code, 10 runs (377 atoms): 204 to 873 s each on 16 vCPUs (AMD EPYC, Intel Xeon)."]}